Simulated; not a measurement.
{"formula": "NaBiO3", "space_group": "R-3", "property": "an insulator's quasiparticle gap, as photoemission measures it", "method": {"name": "G₀W₀, starting from the crystal as relaxed in r²SCAN", "program": "dft", "settings": {"start": "r²SCAN"}, "as_run": ["G₀W₀ from r²SCAN, by the DFT code, on the structure that r²SCAN relaxed in the DFT code, with the screening's full dependence on frequency and without spin–orbit coupling or phonons."], "by_quantity": ["band gap, least direct gap: G₀W₀ from r²SCAN"], "in_general": "One step of many-body perturbation theory corrects a starting functional's band edges for screened exchange and correlation. Excitons, phonons and spin–orbit coupling, which usually lower absorption edges, are left out. Started from r²SCAN it averaged 0.1 eV above 24 simple solids' measured gaps, and started from HSE06 0.3, scattering by 0.2. From r²SCAN, shallow filled d levels left gaps too narrow, by 1.4 eV in CuCl and 0.5 in ZnO, probably partly because our basis is incomplete. The DFT code calculates the quasiparticle levels. Our own scripts extrapolate them in plane waves and k-points, interpolate the corrections onto the crystal's denser bands, and for heavy atoms may estimate spin–orbit coupling from its effect in r²SCAN."}, "notes": ["G₀W₀ from r²SCAN, by the DFT code, on the structure that r²SCAN relaxed in the DFT code, with the screening's full dependence on frequency and without spin–orbit coupling or phonons."], "caution": "Some of these results are doubtful; see the notes after them.", "structure": {"cell": {"a": 5.586, "c": 15.893}, "sites": [["Na", "6c", 0, 0, 0.1388], ["Bi", "6c", 0, 0, 0.3433], ["O", "18f", 0.0169, 0.3869, 0.9254]], "relaxed_in": "r²SCAN", "starting_structure": "a measured one from the Crystallography Open Database"}, "values": {"band_gap_by_G₀W₀_from_r²SCAN_in_eV": 3.02, "least_direct_gap_by_G₀W₀_from_r²SCAN_in_eV": 3.18, "excess_of_the_least_direct_gap_over_the_band_gap_by_G₀W₀_from_r²SCAN_in_eV": 0.15}, "notes_on_the_results": {"notes": ["Band gap by G₀W₀: 3.02 eV, indirect, from a point near k = (0.53, −0.36, 0.22) to Γ. The least direct gap is 3.18 eV, at Γ. Here k is in the reciprocal axes of the conventional cell.", "In r²SCAN, G₀W₀'s two edge states lie 1.72 eV apart. With bare exact exchange in place of r²SCAN's exchange and correlation they would lie 9.5 eV apart, so screening takes back 6.5 eV. The quasiparticles' weights Z are 0.71 at the top and 0.78 at the bottom.", "Convergence: 50 k-points, with the screening and the empty bands cut off at 100 eV, give an unconverged 2.87 eV. Extrapolating the mesh, from 16 and 50 points, changes that by +0.01 eV. Extrapolating the basis, by runs with harder PAW files and cutoffs of up to 260 eV on a coarser mesh, and by a remainder that is fitted to higher cutoffs in small cells, changes it by +0.14 eV. An edge lies between the mesh's points, where the correction is interpolated. The numerical error is about ±0.06 eV, mostly from the basis.", "Spin–orbit coupling widens r²SCAN's gap by 0.03 eV, and with its effect on each edge G₀W₀ would give about 3.05 eV."], "on_the_method": {"caveats": ["An edge lies between the mesh's points, where the correction is interpolated. The numerical error is about ±0.06 eV, mostly from the basis."], "uncertainty_of_the_calculation": {"band gap": "0.06 eV"}}}, "run_times": {"this_calculation": ["G₀W₀@r²SCAN quasiparticle energies with their ground state, 6 runs (10 atoms): from 6 s (4 k-points, 367 bands, 100 eV screening cutoff) to 22 s (4 k-points, 1,413 bands, 260 eV screening cutoff) on 4 vCPUs (Intel Xeon), summing to 80 s.", "r²SCAN single point with band energies, 2 runs (10 atoms, 4×4×4 k-mesh): 4 s (bands at 8 k-points) and 5 s (bands at 2 k-points) on 4 vCPUs (Intel Xeon).", "r²SCAN+SOC single point with band energies (10 atoms, 4×4×4 k-mesh, with a search for the band edges over many further k-points): 14 s on 16 vCPUs (AMD EPYC).", "Together these used 9.7 vCPU-minutes."]}}